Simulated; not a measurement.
{"formula": "LiBaPaSe3", "space_group": "P2_1/m", "property": "relaxed structure and formation energy", "method": {"name": "r²SCAN+rVV10", "program": "dft", "known_error": "On compounds of Pa to Cm in our tests, with or without rVV10, it missed over 50 measured formation enthalpies by 0.07 to 0.08 eV per atom and 147 volumes by 2.2% on average. Its competing phases and elements may have used any of our builds. Put on one zero, their energies agreed within 0.13 meV per atom in nine of ten, but about one magnetic run in fifty ended in another state."}, "notes": ["A learned potential took the relaxation's first steps, and DFT finished it. No distortion of lower symmetry was looked for, except any that an order of spins or orbitals brings, so the crystal may be unstable against one.", "The values with spin–orbit coupling rest on a further run, with no atom moved and the spins started along c. All the others leave it out. With Pa to Cm we haven't tested the coupling's effect on the formation energy against measurement, and it can differ much between functionals and between programs.", "The hull is built from a list of measured and predicted phases of these elements, in the same method. Most of those were relaxed by a learned potential and then loosely by DFT, which in a few left the potential's cell as it was.", "In our tests the cohesive energies of Th to Cm missed by up to 1 eV per atom.", "The states at the Fermi level are averaged over about 0.1 eV.", "A label such as Se1 counts that element's sites, in the structure's order.", "The formation energy is relative to bcc Li, bcc Ba, tetragonal Pa and trigonal Se.", "Our list of phases has no other structure of this formula, so none was compared.", "Few compounds of Pa have been made, so a missing competing phase is likelier than usual.", "A partly filled 5f shell has several states in r²SCAN, and a calculation can end in one that is up to 0.1 eV per atom above the lowest, with another gap and another ranking of the magnetic orders.", "The moments on protactinium are the spins alone, without the orbital moment, which opposes the spin and is usually as large or larger. The real moments on protactinium, and their order, may be quite different, or they may vanish.", "Protactinium has no stable isotope, so this crystal is radioactive.", "r²SCAN+rVV10 can give a metal moments that are too large, or that the real one lacks, and can choose the wrong order."], "caution": "Some of these results are doubtful; see the notes after them.", "values": {"formation_energy_eV_per_atom": -1.778, "energy_above_hull_meV_per_atom": 37, "cohesive_energy_eV_per_atom": 4.91, "band_gap_eV": 0.0, "states_at_fermi_level_per_eV_per_atom": 0.1, "unenhanced_sommerfeld_coefficient_mJ_per_K2_per_mol_of_atoms": 0.23, "density_g_per_cm3": 6.18, "volume_Å3_per_atom": 27.43, "magnetic_order": "ferromagnetic", "kind_of_order_is_decided_in_this_method": false, "net_moment_μB_per_formula_unit": 1.88, "formation_energy_with_spin_orbit_eV_per_atom": -1.775, "band_gap_with_spin_orbit_eV": 0.0, "states_at_fermi_level_with_spin_orbit_per_eV_per_atom": 0.12, "dimensions_of_bonding": 3, "is_polar": false, "nearest_neighbours_Å": {"Li–Se": 2.5, "Pa–Se": 2.92, "Ba–Se": 3.24}, "neighbours": {"Li": "4 Se (3 at 2.50 and 1 at 2.53 Å) [LiSe₄ tetrahedron, angles 106 to 113°]", "Ba": "7 Se (2 at 3.24, 3 at 3.33 and 2 at 3.36 Å)", "Pa": "6 Se (4 at 2.92 and 2 at 2.96 Å), 2 Li at 3.54 Å and 2 Pa at 3.76 Å [PaSe₆ octahedron, angles 86 to 100°]", "Se1": "1 Li at 2.50 Å, 2 Pa at 2.96 Å and 3 Ba (1 at 3.33 and 2 at 3.36 Å)", "Se2": "3 Pa at 2.92 Å and 2 Ba at 3.24 Å", "Se3": "3 Li (2 at 2.50 and 1 at 2.53 Å), 1 Pa at 2.92 Å and 2 Ba at 3.33 Å"}, "shortest_distances_of_other_pairs_Å": {"Li–Li": 2.86, "Li–Ba": 3.61}, "lowest_mixture_of_other_formulas": [{"formula": "Pa2Se3", "space_group": "Pnma", "share_of_atoms": 0.417, "formation_energy_eV_per_atom": -1.588, "structure_is_by_analogy": true}, {"formula": "BaSe", "space_group": "Fm-3m", "share_of_atoms": 0.333, "formation_energy_eV_per_atom": -2.395, "structure_is_from": "the Materials Project"}, {"formula": "Li2Se", "space_group": "Fm-3m", "share_of_atoms": 0.25, "formation_energy_eV_per_atom": -1.42, "structure_is_from": "the Materials Project"}], "energy_above_that_mixture_meV_per_atom": 37}, "structure": {"cell": {"a": 8.926, "b": 4.173, "c": 9.255, "beta": 107.28}, "sites": [["Li", "2e", 0.0854, 0.25, 0.0952], ["Ba", "2e", 0.1883, 0.25, 0.7468], ["Pa", "2e", 0.6508, 0.25, 0.6393], ["Se", "2e", 0.1188, 0.25, 0.3728], ["Se", "2e", 0.5571, 0.25, 0.3094], ["Se", "2e", 0.7921, 0.25, 0.9671]], "relaxed_in": "r²SCAN+rVV10", "before_relaxation": {"source": "a calculated one from the Alexandria database", "space_group": "P2_1/m", "cell": {"a": 8.979, "b": 4.212, "c": 9.362, "beta": 107.08}, "sites": [["Li", "2e", 0.0855, 0.25, 0.094], ["Ba", "2e", 0.1908, 0.25, 0.7442], ["Pa", "2e", 0.6553, 0.25, 0.6429], ["Se", "2e", 0.1177, 0.25, 0.3706], ["Se", "2e", 0.5547, 0.25, 0.3175], ["Se", "2e", 0.7898, 0.25, 0.9673]]}}, "notes_on_the_results": {"notes": ["Through its 4 Se, Li shares edges with 2 Li, 3 Ba and 2 Pa, and corners with 2 Li (Li–Se–Li 113°), 3 Ba and 1 Pa. Through its 7 Se, Ba shares faces with 2 Ba, edges with 3 Li, 2 Ba and 4 Pa, and corners with 3 Li and 6 Pa. Through its 6 Se, Pa shares edges with 2 Li, 4 Ba and 4 Pa, and corners with 1 Li and 6 Ba.", "The magnetic order is undecided, since the lowest states are too close to rank with confidence.", "Its electrons could fill whole bands, but these overlap the next by at least 0.71 eV. r²SCAN puts the filled 5f levels of protactinium too high and the empty ones too low, which can close a gap, and then makes its magnetic order unreliable."]}, "run_times": {"relaxation_and_ground_state": ["The learned potential PET-MAD, first guess at the structure, which DFT may not use (12 atoms): 13 s on 4 vCPUs (AMD EPYC).", "r²SCAN+rVV10 single point (12 atoms, 32 k-points, spin-polarised): 39 s on 4 vCPUs (Intel Xeon).", "r²SCAN+rVV10 single point, 17 runs: from 11 s (12 atoms, 144 k-points, light settings) to 2.1 min (48 atoms, 48 k-points, spin-polarised, light settings) on 16 vCPUs (Intel Xeon), summing to 14 min.", "r²SCAN+rVV10 relaxation (12 atoms, 120 k-points, spin-polarised, 6 steps): 63 s on 16 vCPUs (Intel Xeon).", "r²SCAN+rVV10 single point with band energies (12 atoms, 288 k-points, bands at 216 k-points, spin-polarised): 55 s on 16 vCPUs (Intel Xeon).", "r²SCAN+rVV10 single point with density of states (12 atoms, 70 k-points, 560-point k-mesh for the density of states, spin-polarised): 29 s on 16 vCPUs (Intel Xeon).", "r²SCAN+rVV10+SOC single point with density of states (12 atoms, 70 k-points, 560-point k-mesh for the density of states): 95 s on 16 vCPUs (Intel Xeon).", "Together these used 4.9 vCPU-hours."]}}